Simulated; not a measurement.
{"series": "β-Hydride elimination from X in CdX2, in the gas", "what_changes": "the ligand X", "about": "These values are gathered from the members' own records, and the series may have further members that aren't given here. A pair of members is compared in the methods that have both. The methods disagree on it if two put it in opposite orders, each by more than any stated margin, and it's otherwise too close to tell if one is within that margin. Signs are counted likewise. A percentage is null where the mean size is within the margin. Agreement between methods doesn't show that they're right.", "quantities": [{"quantity": "the reaction's enthalpy at 298 K, in kJ/mol", "methods_and_checks": ["Single points, in Gaussian bases, on PBE0-D3(BJ) structures, with shared vibrational and spin–orbit terms. CCSD(T) is in a triple-zeta basis, with MP2's correction to quadruple zeta. A member may never have been made. The check that follows covers only the members that are marked as within it. On 16 measured enthalpies of reductive elimination (of H2, CH4, SiH4 or a halogen, mostly from groups 13 and 14), ωB97M-V is off by a mean of 11 kJ/mol (3.7%), and passes the marks that were set beforehand."], "members": [{"member": "CdEt2 (X = Et)", "ωB97M-V": 86.7, "PBE0-D3(BJ)": 102.3, "r²SCAN-D4": 94.5, "ωB97M(2)": 91.5, "CCSD(T)": 90.1}, {"member": "Cd(NMe2)2 (X = NMe2, dimethylamido)", "ωB97M-V": 56.4, "PBE0-D3(BJ)": 68.9, "r²SCAN-D4": 63.6, "ωB97M(2)": 61.9, "CCSD(T)": 60.6}, {"member": "Cd(NEtMe)2 (X = NEtMe, ethylmethylamido)", "ωB97M-V": 45.0, "PBE0-D3(BJ)": 54.4, "r²SCAN-D4": 49.0, "ωB97M(2)": 50.7, "CCSD(T)": 51.3}, {"member": "Cd(NEt2)2 (X = NEt2, diethylamido)", "ωB97M-V": 53.5, "PBE0-D3(BJ)": 62.2, "r²SCAN-D4": 57.2, "ωB97M(2)": 58.3, "CCSD(T)": 59.0}, {"member": "Cd(OMe)2 (X = OMe, methoxo)", "ωB97M-V": 62.0, "PBE0-D3(BJ)": 73.1, "r²SCAN-D4": 74.0, "ωB97M(2)": 64.8, "CCSD(T)": 63.4}, {"member": "Cd(OEt)2 (X = OEt, ethoxo)", "ωB97M-V": 44.7, "PBE0-D3(BJ)": 53.2, "r²SCAN-D4": 53.3, "ωB97M(2)": 48.8, "CCSD(T)": 50.6}, {"member": "Cd(OiPr)2 (X = OiPr, isopropoxo)", "ωB97M-V": 36.5, "PBE0-D3(BJ)": 43.0, "r²SCAN-D4": 43.9, "ωB97M(2)": 42.2, "CCSD(T)": 45.2}], "agreement": {"margin": 4.0, "all methods": {"on_each_member's_sign": {"agree": 7, "disagree": 0}, "on_each_pair's_order": {"agree": 17, "disagree": 0, "too_close_to_tell": 4}}, "PBE0-D3(BJ) against ωB97M-V": {"on_each_member's_sign": {"agree": 7, "disagree": 0}, "on_each_pair's_order": {"agree": 19, "disagree": 0, "too_close_to_tell": 2}, "mean_difference": 10.3, "mean_absolute_difference_as_percent_of_the_mean_size": 18.8, "mean_absolute_difference_in_changes_between_members_as_percent_of_their_mean_size": 19.2}, "r²SCAN-D4 against ωB97M-V": {"on_each_member's_sign": {"agree": 7, "disagree": 0}, "on_each_pair's_order": {"agree": 18, "disagree": 0, "too_close_to_tell": 3}, "mean_difference": 7.24, "mean_absolute_difference_as_percent_of_the_mean_size": 13.2, "mean_absolute_difference_in_changes_between_members_as_percent_of_their_mean_size": 17.7}, "ωB97M(2) against ωB97M-V": {"on_each_member's_sign": {"agree": 7, "disagree": 0}, "on_each_pair's_order": {"agree": 18, "disagree": 0, "too_close_to_tell": 3}, "mean_difference": 4.77, "mean_absolute_difference_as_percent_of_the_mean_size": 8.7, "mean_absolute_difference_in_changes_between_members_as_percent_of_their_mean_size": 6.4}, "CCSD(T) against ωB97M-V": {"on_each_member's_sign": {"agree": 7, "disagree": 0}, "on_each_pair's_order": {"agree": 18, "disagree": 0, "too_close_to_tell": 3}, "mean_difference": 5.06, "mean_absolute_difference_as_percent_of_the_mean_size": 9.2, "mean_absolute_difference_in_changes_between_members_as_percent_of_their_mean_size": 15.0}}}, {"quantity": "the saddle point's enthalpy over the separate reactants at 298 K, in kJ/mol", "methods_and_checks": ["Single points, in Gaussian bases, on PBE0-D3(BJ) structures, with shared vibrational and spin–orbit terms. CCSD(T) is in a triple-zeta basis, with MP2's correction to quadruple zeta. A member may never have been made. The check that follows covers only the members that are marked as within it. A check on 9 measured activation energies (of β-hydride elimination from alkyls of B, Al and Ga, and of the decay of SiH4, Si2H6 and GeH4) missed its marks, as only 5 gave a saddle in PBE0. With ωB97M-V added for such saddles, 9 of the same cases give one, and ωB97M-V is off by a mean of 10 kJ/mol (6.3%), and most on Si2H6, whose saddle lies under its products. Its changes between like molecules are 83% off, and too few are clear for a verdict."], "members": [{"member": "CdEt2 (X = Et)", "ωB97M-V": 207.6, "PBE0-D3(BJ)": 207.2, "r²SCAN-D4": 196.7, "ωB97M(2)": 211.9, "CCSD(T)": 213.3}, {"member": "Cd(NMe2)2 (X = NMe2, dimethylamido)", "ωB97M-V": 171.9, "PBE0-D3(BJ)": 170.7, "r²SCAN-D4": 159.6, "ωB97M(2)": 175.8, "CCSD(T)": 174.8}, {"member": "Cd(NEtMe)2 (X = NEtMe, ethylmethylamido)", "ωB97M-V": 166.2, "PBE0-D3(BJ)": 165.5, "r²SCAN-D4": 154.9, "ωB97M(2)": 169.5, "CCSD(T)": 168.9}, {"member": "Cd(NEt2)2 (X = NEt2, diethylamido)", "ωB97M-V": 172.3, "PBE0-D3(BJ)": 171.1, "r²SCAN-D4": 161.5, "ωB97M(2)": 175.2, "CCSD(T)": 174.4}, {"member": "Cd(OMe)2 (X = OMe, methoxo)", "ωB97M-V": 144.3, "PBE0-D3(BJ)": 142.7, "r²SCAN-D4": 136.6, "ωB97M(2)": 148.9, "CCSD(T)": 149.2}, {"member": "Cd(OEt)2 (X = OEt, ethoxo)", "ωB97M-V": 135.0, "PBE0-D3(BJ)": 133.5, "r²SCAN-D4": 127.2, "ωB97M(2)": 139.1, "CCSD(T)": 140.4}], "agreement": {"margin": 4.0, "all methods": {"on_each_member's_sign": {"agree": 6, "disagree": 0}, "on_each_pair's_order": {"agree": 14, "disagree": 0, "too_close_to_tell": 1}}, "PBE0-D3(BJ) against ωB97M-V": {"on_each_member's_sign": {"agree": 6, "disagree": 0}, "on_each_pair's_order": {"agree": 14, "disagree": 0, "too_close_to_tell": 1}, "mean_difference": -1.1, "mean_absolute_difference_as_percent_of_the_mean_size": 0.7, "mean_absolute_difference_in_changes_between_members_as_percent_of_their_mean_size": 1.9}, "r²SCAN-D4 against ωB97M-V": {"on_each_member's_sign": {"agree": 6, "disagree": 0}, "on_each_pair's_order": {"agree": 14, "disagree": 0, "too_close_to_tell": 1}, "mean_difference": -10.1, "mean_absolute_difference_as_percent_of_the_mean_size": 6.1, "mean_absolute_difference_in_changes_between_members_as_percent_of_their_mean_size": 7.4}, "ωB97M(2) against ωB97M-V": {"on_each_member's_sign": {"agree": 6, "disagree": 0}, "on_each_pair's_order": {"agree": 14, "disagree": 0, "too_close_to_tell": 1}, "mean_difference": 3.85, "mean_absolute_difference_as_percent_of_the_mean_size": 2.3, "mean_absolute_difference_in_changes_between_members_as_percent_of_their_mean_size": 2.6}, "CCSD(T) against ωB97M-V": {"on_each_member's_sign": {"agree": 6, "disagree": 0}, "on_each_pair's_order": {"agree": 14, "disagree": 0, "too_close_to_tell": 1}, "mean_difference": 3.95, "mean_absolute_difference_as_percent_of_the_mean_size": 2.4, "mean_absolute_difference_in_changes_between_members_as_percent_of_their_mean_size": 6.2}}}]}